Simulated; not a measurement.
{"formula": "KSnS3", "space_group": "P-1", "property": "Mössbauer parameters", "of": {"nucleus": "119Sn"}, "method": {"name": "r²SCAN+rVV10", "program": "dft", "known_error": "In our tests its isomer shifts missed 27 measured ones by 0.12 mm/s on average, and its splittings were typically a quarter off, and too large for tin(II)."}, "notes": ["The parameters are for atoms at rest. Velocities are for the γ ray of 23.87 keV. The splitting has the sign of eQVzz, for the excited level's tabulated quadrupole moment Q of −132 mb (Stone, IAEA, INDC(NDS)-0833, 2021).", "The isomer shift is against CaSnO₃ or SnO₂, from the density at the nucleus by a straight line that is fitted to the measured shifts of 27 sites. How well it ranks similar crystals hasn't been tested.", "Spin–orbit coupling is left out, which can move the gradients at and beside Sn. In our tests it moved some heavy elements' by next to nothing, and Bi's in Bi₂Se₃ by over half.", "The remaining notes are on the crystal's structure and ground state.", "The gap in r²SCAN+rVV10 is typically 20 to 30% too narrow, by our tests."], "structure": {"cell": {"a": 6.615, "b": 6.269, "c": 7.836, "alpha": 91.68, "beta": 117.06, "gamma": 111.08}, "sites": [["K", "2i", 0.2453, 0.1768, 0.3622], ["Sn", "2i", 0.2261, 0.5326, 0.9228], ["S", "2i", 0.1683, 0.6396, 0.6025], ["S", "2i", 0.248, 0.6817, 0.2245], ["S", "2i", 0.3132, 0.1886, 0.9467]], "relaxed_in": "r²SCAN+rVV10", "starting_structure": "a calculated one, made by putting other elements into a structure from the Materials Project or the Crystallography Open Database and relaxing it with the learned potential PET-OMat"}, "values": {"sites": {"Sn": {"isomer_shift_mm_per_s": 1.24, "quadrupole_splitting_mm_per_s": 0.39, "Vzz_1e21_V_per_m2": -4.56, "asymmetry": 0.41, "Vzz_axis": "at 56° to its shortest bond (to S)"}}}, "ground_state": {"method": "r²SCAN+rVV10", "program": "dft", "energy_above_hull_meV_per_atom": 22, "magnetic_order": "none"}, "notes_on_the_results": {"notes": ["By Löwdin's projections, Sn's valence shell holds 1.17 s and 1.98 p electrons, of which the p orbital along the axis of Vzz holds 0.66 electrons, and the two across it 0.66 each on average. These counts move charge from anions to cations, so they compare only between sites with like neighbours, and to about 0.03 electron. In our tests an imbalance of under 0.2 electron followed the gradient poorly. In a few test crystals an s electron was worth about +3.6 mm/s of shift, and a p electron −0.4."]}, "run_times": {"this_property": ["r²SCAN+rVV10 single point with electric field gradients (10 atoms, 168 k-points): 12 s on 16 vCPUs (Intel Xeon).", "r²SCAN+rVV10 single point (10 atoms, 168 k-points): 9 s on 16 vCPUs (Intel Xeon).", "Together these used 5.6 vCPU-minutes."]}}